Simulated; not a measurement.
{"material": "amorphous Mg₅₅Si₃₇Ti₈ oxynitride with 36% N", "family": "silicate, aluminate and oxynitride glasses", "design": {"Al": 0, "Mg": 55, "Sr": 0, "La": 0, "Y": 0, "Sc": 0, "Ta": 0, "Ti": 8, "nitrogen": 36}, "nominal_atomic_percent": {"Mg": 24.68, "Si": 16.6, "Ti": 3.59, "O": 35.28, "N": 19.85}, "method": "A learned potential (a NEP fitted to r²SCAN) cooled 16 melts of about 400 atoms from 3866 K at 7 K/ps in LAMMPS. Anions were kept from pairing in the melts, and any percentage of N in the name is of the anions. The densities and neighbours are the potential's, at 300 K, over the 16 that stayed amorphous. The mean coordination counts the anions around a cation, which lie within 2.7 Å of Mg, 2.1 Å of Si and 2.55 Å of Ti, or 0.1 Å more for nitrogen. The neighbours are counted in the same way. The rest are means over small cells, which the potential quenched faster. r²SCAN in the DFT code relaxed the atoms without spin, in a cell whose volume the potential had set, and HSE06 was run on the result. A gap lies between a cell's highest filled and lowest empty levels at Γ, so tail and defect states count. The formation energy is from the elements' crystals and O₂ and N₂ molecules, with no correction. The quench is many orders of magnitude faster than any real melt's, and the glass has no hydrogen or pores, so a deposited film may be denser or lighter. This composition may crystallise, unmix or lose nitrogen when it is really melted.", "check_against_measurements": {"summary": "This method's density was compared with 56 measurements on bulk silicate, aluminate and oxynitride glasses, of which 23 were new after the potential's last refit. It was 4% low on average and 11% low at worst, in the only glass with Ta, and a change between two glasses was off by 3.7% (root mean square). Only one glass had Ti, and every one with nitrogen also had Mg, Sr, Sc, Y or La. The number density is the same quantity over the known mean mass, so it has the same errors. No deposited film was compared, and nor was any gap, formation energy or coordination number.", "properties": {"density": {"bar": "met", "least_change_taken_as_resolved": "8%"}, "number density": {"bar": "met", "least_change_taken_as_resolved": "8%"}}}, "density_g_per_cm3": {"mean": 2.927, "standard_error": 0.005}, "atoms_per_nm3": {"mean": 84.716, "standard_error": 0.144}, "mean_coordination": {"mean": 4.517, "standard_error": 0.009}, "formation_energy_ev_per_atom": {"mean": -2.227, "standard_error": 0.007}, "r2scan_gap_ev": {"mean": 2.629, "standard_error": 0.173}, "hse06_gap_ev": {"mean": 3.674, "standard_error": 0.144}, "each_glass_density_g_per_cm3": [2.899, 2.904, 2.924, 2.969, 2.931, 2.89, 2.939, 2.92, 2.954, 2.922, 2.917, 2.925, 2.949, 2.938, 2.913, 2.931], "neighbours": {"Mg": {"O": {"number": 3.393, "distance_angstrom": 2.098}, "N": {"number": 1.425, "distance_angstrom": 2.211}}, "Si": {"O": {"number": 1.983, "distance_angstrom": 1.658}, "N": {"number": 2.018, "distance_angstrom": 1.724}}, "Ti": {"O": {"number": 2.217, "distance_angstrom": 1.987}, "N": {"number": 2.613, "distance_angstrom": 1.998}}}, "small_cells": {"asked": 6, "relaxed": 6, "with_hse06": 6, "whose_relaxation_ended_early": 0, "with_crystalline_order": 0}, "run_times": ["a learned potential's quench at 7 K/ps in LAMMPS, 4 melts to a run, 4 runs (397 to 401 atoms): 4,176 to 4,391 s each on 4 vCPUs (AMD EPYC).", "a learned potential's quench of 6 small cells in LAMMPS (80 atoms): 273 s on 4 vCPUs (AMD EPYC).", "r²SCAN relaxation, 6 runs (80 to 81 atoms): 20 to 79 s each on 16 vCPUs (AMD EPYC).", "r²SCAN single point, 6 runs (80 to 81 atoms): 6 to 25 s each on 16 vCPUs (AMD EPYC, Intel Xeon).", "HSE06 single point, 6 runs (80 to 81 atoms): 13 to 39 s each on 16 vCPUs (AMD EPYC, Intel Xeon)."]}